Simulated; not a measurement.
{"formula": "Cs3Sb2Cl9", "space_group": "P-3m1", "property": "phonon spectrum", "method": {"name": "harmonic phonons by finite displacements in r²SCAN+rVV10", "program": "The DFT code for the forces and phonopy 4.13 for the interpolation, with our own scripts for the force constants and sums", "known_error": "In our tests of r²SCAN on insulators without moments, the highest optical frequency at Γ, without any longitudinal shift, was typically 1.3% from the measured one (91 crystals) and the entropy at 298 K 1.2% (62), with nine in ten within about 6 and 4%, but one soft polar mode was 30% too low."}, "notes": ["The force constants are from frozen waves at 4 distinct wavevectors, on a superlattice that is at least 14 Å across.", "The LO–TO splitting is from Born charges and ε∞ found by perturbation theory with r²SCAN.", "The sums over the modes are given whether or not the crystal survives to each temperature, and leave out anharmonicity and thermal expansion.", "An instability between the calculated wavevectors could be missed, as could a weak one to a uniform strain.", "The Debye temperature is that of a Debye spectrum with the same mean frequency, and can lie far from the usual one, which rests on the sound waves.", "The dispersion's lines are in the reciprocal axes of the conventional cell, and run from Γ up to the wave that doubles the primitive cell. A point with * is interpolated, which is least sure for the lowest branches, and can make a real mode imaginary. At ζ = 0 the longitudinal modes have their shift for that direction.", "The values leave out spin–orbit coupling.", "The remaining notes are on the crystal's structure and ground state.", "The gap of a halide in r²SCAN+rVV10 is typically 25 to 35% too narrow, by our tests.", "With spin–orbit coupling a gap in r²SCAN+rVV10 is usually too narrow, so it needn't be nearer the real one than the gap without."], "structure": {"cell": {"a": 7.497, "c": 9.232}, "sites": [["Cs", "1a", 0, 0, 0], ["Cs", "2d", "1/3", "2/3", 0.3311], ["Sb", "2d", "1/3", "2/3", 0.8094], ["Cl", "3e", 0.5, 0, 0], ["Cl", "6i", 0.1714, 0.8286, 0.6611]], "relaxed_in": "r²SCAN+rVV10", "starting_structure": "a measured one from the Crystallography Open Database"}, "values": {"has_imaginary_modes": false, "highest_frequency_cm-1": 300, "optical_frequencies_at_gamma_cm-1": [35, 37, 37, 41, 41, 43, 47, 51, 51, 54, 54, 55, 55, 58, 63, 82, 82, 83, 93, 96, 96, 103, 103, 106, 118, 118, 124, 124, 127, 143, 167, 167, 194, 248, 248, 257, 257, 278, 300], "frequencies_at_zone_boundary_cm-1": {"A": [19, 19, 32, 33, 33, 35, 35, 35, 46, 46, 47, 53, 54, 54, 54, 68, 68, 74, 74, 75, 76, 85, 95, 95, 99, 99, 111, 122, 122, 124, 124, 127, 145, 162, 162, 248, 248, 252, 259, 259, 295, 297], "M": [27, 31, 32, 38, 39, 42, 42, 43, 44, 50, 51, 56, 58, 61, 66, 69, 69, 70, 74, 76, 77, 82, 89, 96, 99, 110, 111, 112, 116, 123, 128, 131, 135, 162, 191, 192, 249, 257, 259, 279, 286, 286], "L": [30, 31, 35, 39, 40, 40, 44, 44, 44, 48, 52, 54, 59, 60, 64, 65, 70, 72, 75, 78, 82, 82, 89, 100, 101, 106, 110, 115, 116, 120, 124, 134, 140, 168, 174, 194, 249, 257, 260, 270, 284, 292]}, "dispersion_cm-1": {"(ζ, 0, 0)": {"ζ = 0": [0, 0, 0, 35, 37, 38, 41, 41, 43, 47, 51, 51, 54, 55, 55, 58, 62, 63, 82, 83, 83, 93, 96, 96, 103, 103, 106, 118, 118, 124, 124, 127, 143, 167, 194, 220, 248, 248, 257, 278, 285, 300], "ζ = 1/4*": [16, 20, 32, 35, 36, 42, 42, 44, 45, 46, 52, 55, 55, 58, 59, 59, 63, 67, 80, 80, 85, 88, 89, 93, 102, 107, 109, 115, 119, 123, 125, 127, 140, 164, 188, 209, 248, 252, 259, 279, 286, 294], "ζ = 1/2": [27, 31, 32, 38, 39, 42, 42, 43, 44, 50, 51, 56, 58, 61, 66, 69, 69, 70, 74, 76, 77, 82, 89, 96, 99, 110, 111, 112, 116, 123, 128, 131, 135, 162, 191, 192, 249, 257, 259, 279, 286, 286]}, "(ζ, ζ, 0)": {"ζ = 0": [0, 0, 0, 35, 37, 38, 41, 41, 43, 47, 51, 51, 54, 55, 55, 58, 62, 63, 82, 83, 83, 93, 96, 96, 103, 103, 106, 118, 118, 124, 124, 127, 143, 167, 194, 220, 248, 248, 257, 278, 285, 300], "ζ = 1/3*": [27, 33, 35, 35, 39, 39, 45, 48, 48, 53, 55, 55, 55, 56, 56, 68, 71, 71, 73, 80, 82, 82, 92, 92, 100, 100, 110, 121, 121, 122, 124, 133, 133, 164, 192, 192, 248, 248, 261, 281, 281, 290], "ζ = 1/2": [27, 31, 32, 38, 39, 42, 42, 43, 44, 50, 51, 56, 58, 61, 66, 69, 69, 70, 74, 76, 77, 82, 89, 96, 99, 110, 111, 112, 116, 123, 128, 131, 135, 162, 191, 192, 249, 257, 259, 279, 286, 286]}, "(0, 0, ζ)": {"ζ = 0": [0, 0, 0, 35, 37, 37, 41, 41, 43, 47, 51, 51, 54, 54, 55, 55, 63, 67, 82, 82, 83, 93, 96, 96, 103, 103, 108, 118, 118, 124, 124, 127, 143, 167, 167, 248, 248, 253, 257, 257, 292, 300], "ζ = 1/4*": [13, 13, 25, 33, 33, 37, 38, 40, 40, 47, 47, 48, 54, 54, 62, 62, 65, 68, 80, 80, 81, 89, 94, 94, 102, 102, 110, 120, 120, 124, 124, 127, 144, 164, 164, 248, 248, 253, 258, 258, 293, 299], "ζ = 1/2": [19, 19, 32, 33, 33, 35, 35, 35, 46, 46, 47, 53, 54, 54, 54, 68, 68, 74, 74, 75, 76, 85, 95, 95, 99, 99, 111, 122, 122, 124, 124, 127, 145, 162, 162, 248, 248, 252, 259, 259, 295, 297]}}, "density_of_states": {"bin_width_cm-1": 20, "percent_of_modes": [1, 12, 21, 13, 11, 10, 9, 1, 4, 2, 1, 0, 7, 3, 5]}, "mean_frequency_cm-1": 109, "mean_frequency_by_element_cm-1": {"Cs": 45, "Sb": 125, "Cl": 127}, "debye_temperature_of_the_mean_frequency_K": 210, "widest_gap_cm-1": 17, "branch_groups": [{"branches": 33, "range_cm-1": [0, 145], "kinetic_energy_percent": {"Cl": 60, "Cs": 27, "Sb": 13}}, {"branches": 9, "range_cm-1": [162, 300], "kinetic_energy_percent": {"Cl": 79, "Sb": 20}}], "zero_point_energy_meV_per_atom": 20.4, "vibrational_free_energy_meV_per_atom": {"50 K": 18, "100 K": 9, "200 K": -22, "298 K": -66, "600 K": -243, "1000 K": -537}, "vibrational_entropy_J_per_K_mol_atoms": {"50 K": 10.7, "100 K": 22.5, "200 K": 37.6, "298 K": 47.1, "600 K": 64.2, "1000 K": 76.9}, "isochoric_heat_capacity_J_per_K_mol_atoms": {"50 K": 13.9, "100 K": 19.8, "200 K": 23.2, "298 K": 24.1, "600 K": 24.7, "1000 K": 24.9}, "isochoric_specific_heat_at_298_K_J_per_g_K": 0.351, "mean_on_site_force_constant_N_per_m": {"Cs": 18, "Sb": 157, "Cl": 46}, "rms_displacement_along_one_axis_at_298_K_Å": {"Cs": 0.192, "Sb": 0.136, "Cl": 0.198}, "rms_displacement_along_one_axis_at_0_K_Å": {"Cs": 0.056, "Sb": 0.043, "Cl": 0.073}, "rms_displacement_by_axis_at_298_K_Å": {"Cs": {"c": 0.195, "perpendicular to c": 0.19}, "Sb": {"c": 0.127, "perpendicular to c": 0.14}, "Cl": {"c": 0.198, "perpendicular to c": 0.197}}}, "measured": ["Measured on Cs3Sb2Cl9 (orthorhombic beta phase, Pnma): highest zone-centre phonon 315 cm⁻¹ (single crystal, 300 K, Raman spectroscopy)."], "ground_state": {"method": "r²SCAN+rVV10", "program": "dft", "energy_above_hull_meV_per_atom": 0, "magnetic_order": "none"}, "notes_on_the_results": {"notes": ["The optical frequencies at Γ are without the shift of the longitudinal modes, which takes none above the highest.", "The zone's boundary is listed only where a wave doubles the cell. The softest mode there has 44% of its kinetic energy on Cs, 34% on Cl and 22% on Sb, and moves the atoms mostly perpendicular to c. Cl moves furthest.", "The remaining notes are on the crystal's structure and ground state.", "The crystal's relaxation began in space group P321 with 14 atoms in the primitive cell, and ended within 0.03 Å of the higher symmetry of space group P-3m1."]}, "run_times": {"this_property": ["r²SCAN+rVV10 single point (14 atoms, 72 k-points): 21 s on 4 vCPUs (AMD EPYC).", "r²SCAN+rVV10 single point, 47 runs: from 12 s (14 atoms, 72 k-points) to 34 s (28 atoms, 36 k-points) on 16 vCPUs, summing to 18 min.", "r²SCAN DFPT permittivity and Born charges with their ground state (14 atoms, 36 k-points, further k-points of its own for the field's response): 32 s on 16 vCPUs (AMD EPYC).", "phonopy, phonon spectrum and thermal properties from given force constants (14 atoms): 5 s on 4 vCPUs (Intel Xeon).", "phonopy, phonon density of states from given force constants (14 atoms): 2 s on 4 vCPUs (Intel Xeon).", "phonopy, phonon dispersion from given force constants (14 atoms): 2 s on 4 vCPUs (Intel Xeon).", "Together these used 4.9 vCPU-hours."]}}